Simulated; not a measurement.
{"formula": "K2SnO3", "space_group": "Pnma", "property": "orbital make-up of the electronic states", "method": {"name": "r²SCAN, with Löwdin's projections of the states", "program": "our DFT code", "known_error": "In our tests on 61 crystals, our DFT code and VASP agreed within 0.05 eV on a centre and 1 point on a share nine times in ten, but another choice of orbitals often changes a share by 10 to 60% of itself, and typically moves a centre by 0.1 eV, or by 0.3 for an early metal's d and 0.7 for a metal's p."}, "notes": ["Our DFT code projects the states on free atoms' orbitals, made orthogonal by Löwdin's method, and our own script averages over energy, so counts and shares are approximate.", "A shell's centre is the mean energy of the middle 80% of its filled states, over all its element's atoms, and its marks are the means around their 10% and 90% points. Its count includes its share of the bonds, so a formally empty shell has one too.", "What a shell has below the lowest energy that is counted, as in the 2s bands of N, O and F, is left out, so its count can be short.", "Energies are from the valence-band top, and states are counted down to −12 eV, or −17 for K 3p and Sn 5s. A shell may have gaps between its marks, so its centre is a mean and needn't be a level. Weight in a distant band can pull a mark far out, and the centre too.", "The shares of the highest filled and the lowest empty state are means over any states that are degenerate with them. Those within 0.3 eV can differ, since a flatter band nearby can outweigh that state.", "These states are calculated without spin–orbit coupling, which would split Sn 5p.", "The remaining notes are on the crystal's structure and ground state.", "The gap in r²SCAN is typically 20 to 30% too narrow, by our tests."], "caution": "Some of these results are doubtful; see the notes after them.", "values": {"filled_shells": {"K 3p": {"electrons_per_atom": 6.0, "centre_eV": -12.01, "lower_mark_eV": -12.3, "upper_mark_eV": -11.8}, "Sn 5s": {"electrons_per_atom": 0.7, "centre_eV": -5.5, "lower_mark_eV": -7.8, "upper_mark_eV": -4.8}, "Sn 5p": {"electrons_per_atom": 1.0, "centre_eV": -2.78, "lower_mark_eV": -3.7, "upper_mark_eV": -1.4}, "O 2p": {"electrons_per_atom": 5.1, "centre_eV": -1.37, "lower_mark_eV": -4.0, "upper_mark_eV": -0.2}}, "shares_within_0.3_eV_of_the_valence_band_top_percent": {"O 2p": 96, "Sn 5p": 1, "the rest": 4}, "shares_within_0.3_eV_of_the_conduction_band_bottom_percent": {"O 2p": 19, "Sn 5s": 14, "Sn 5p": 1, "the rest": 66}, "shares_of_the_highest_filled_state_percent": {"O 2p": 97, "Sn 5p": 1, "the rest": 2}, "shares_of_the_lowest_empty_state_percent": {"O 2p": 15, "Sn 5s": 13, "Sn 5p": 1, "the rest": 71}}, "structure": {"cell": {"a": 5.756, "b": 10.344, "c": 7.035}, "sites": [["K", "8d", 0.2334, 0.0879, 0.1135], ["Sn", "4c", 0.2683, 0.25, 0.6602], ["O", "4c", 0.3401, 0.25, 0.392], ["O", "8d", 0.0075, 0.1207, 0.7262]], "relaxed_in": "r²SCAN", "starting_structure": "a measured one from the Crystallography Open Database"}, "ground_state": {"method": "r²SCAN", "program": "our DFT code", "energy_above_hull_meV_per_atom": 0, "magnetic_order": "none"}, "notes_on_the_results": {"notes": ["The highest energy at which K 3p holds most of the states is −11.77 eV, and the next band begins 5.50 eV above that.", "The rest of the states lies in shells that aren't named, such as most elements' outer s, or in no orbital, as between the atoms. At the conduction-band bottom it is so large that the named shells are a poor description. Most metals' empty p shells aren't projected on, so their neighbours' counts and shares take in part of that weight."]}, "run_times": {"this_property": ["Our DFT code, r²SCAN single point with density of states (24 atoms, 60 k-points, 480-point k-mesh for the density of states): 50 s on 16 vCPUs (AMD EPYC)."]}}